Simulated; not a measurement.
{"kind": "a ferroelectric domain wall's energy and its barrier to moving", "material": "ZnSe", "phase": "wurtzite (P6₃mc), whose non-polar parent has flat hexagonal layers. That phase is assumed, and needn't be the stable one, nor switch in practice", "condition": "a bulk crystal strained across its polar axis, by −3% in both directions, with c relaxed, as in a film", "wall": "180° wall on (21-30), an IDB* with a kink every 2½ cells, whose step moves those kinks", "method": "Plane-wave PAW DFT at 0 K, with no applied field and no zero-point energy, in our DFT code, whose builds are named with the runs below. The main method is r²SCAN+rVV10, on whose forces the structures were relaxed. The periodic cell has 108 sites and two walls, and is 34 Å long. Its first two vectors are the single domain's, and its third was free, under that domain's own stress, so that the energies are enthalpies. The two domains were joined at a plane and relaxed, from 3 starts. The learned potential PET-MAD then relaxed 15 shaken or shifted copies of one wall, and DFT tried 1 of the other forms that it found. The step is a climbing elastic band of 7 images, on which one wall moves by 1.26 Å to its next like place, everywhere at once. PET-MAD relaxed 4 starting paths, and DFT 2 of them, with steps that the potential proposed. All that was done again in r²SCAN and PBEsol, each from its own relaxed crystal. The values in LDA and HSE06 are single points on the main method's structures, stretched to each one's own lattice, which tend to agree better than separate relaxations would. Our DFT code's energies are on a 3×2×1 k-mesh through Γ, where the relaxations had it shifted, at a cutoff of 450 eV (300 in HSE06). Its search for lower electronic states was on for each of those points, which were closed shells, without spin. A real wall moves far more easily, by small nuclei and with the help of heat.", "numerical_checks": "In a few early wurtzites and PbTiO₃, VASP's wall energies and barriers on the same structures lay within 3% of these. In 19 walls a search three times as wide changed no energy by over 0.1%, and lowered no barrier by over 3.4 mJ/m² (7%). In short cells of 17 wurtzites and PbTiO₃ the RPA's wall energies lay 3 to 14% over r²SCAN's, and its barriers within 9%. In AgI, CuI and CuBr its energies were 25 to 290% higher, and its barriers up to 41%. In nine fluorites its energies lay within 3%, but for the Pbca wall's, which were about 10 mJ/m² (35 to 71%) lower, and its barriers were up to 54% higher. In longer cells GaN's values moved by under 1%, and the energy and barrier of PbTiO₃'s 90° wall by 1.5 and 11%.", "series": ["The 180° wall on (21-30), an IDB* with a kink every 2½ cells, whose step moves those kinks, in bulk ZnSe that is strained across its polar axis, changing the biaxial strain"], "lab_check": "No measured barrier or binding energy was found, nor any directly measured wall energy, so those are unchecked. The main method met five of six marks on walls' structure and gap, which were set beforehand. At GaN's (10-10) wall one domain's Ga layers lie 7.5 pm along c from the other's N layers, against a measured 8 ± 1 (7% less), and the wall expands by 4.7 pm, against 0 ± 4, which is the miss (1.7% of the planes' spacing; Labat et al., doi:10.1021/acsnano.5b03857). That plane is lower than (11-20), as is seen. The gap there is unchanged within 0.4%, where luminescence suggests a fall of 0.55% (arXiv:1607.04036). That met its mark only barely, so small changes of a gap shouldn't be trusted. In GaN with 31% Sc, the steps between facing columns are 2% larger for the metals, and 15% smaller for N, than those imaged in a film that its authors modelled at that share (arXiv:2312.08645).", "wall_energy_mJ_per_m2": {"r²SCAN+rVV10": 218.1, "r²SCAN": 196.5, "PBEsol": 195.2, "LDA": 222.0, "HSE06": 179.5}, "barrier_to_one_step_mJ_per_m2": {"r²SCAN+rVV10": 98.3, "r²SCAN": 97.3, "PBEsol": 102.0, "LDA": 110.0, "HSE06": 95.6}, "frame": "The wall lies in the xy plane, with the domain A above it and B below, and a step moves it upwards, so that B grows. From the non-polar parent, A's cations are shifted against its anions towards +x, and B's towards −x, and at a 90° wall both towards +z as well. A row is a line of atoms along x.", "in_r²SCAN+rVV10": {"single_domain": {"lattice_Å": {"a": 3.862, "c": 6.669}, "tensile_stress_GPa": {"a": -4.5, "c": 0.0}, "change_of_polarisation_as_the_wall_passes_by_Berry_phases_µC_per_cm2": 126.1}, "expansion_across_the_wall_pm": 9, "offset_of_A's_cation_lattice_from_B's_along_x_and_y_pm": [124, -1], "rows_across_the_wall": {"columns": "element, height above the wall (Å), shift along x (Å) from the middle of its three anions in the basal plane and the two along c", "rows": ["Zn -8.0 -0.904", "Zn -7.2 -0.904", "Zn -6.7 -0.904", "Zn -5.9 -0.902", "Zn -5.5 -0.909", "Zn -4.6 -0.907", "Zn -4.2 -0.911", "Zn -3.4 -0.904", "Zn -2.9 -0.908", "Zn -2.1 -0.898", "Zn -1.7 -0.802", "Zn -0.8 -0.787", "Zn -0.4 -0.798", "Zn 0.4 0.799", "Zn 0.8 0.788", "Zn 1.7 0.802", "Zn 2.1 0.897", "Zn 2.9 0.908", "Zn 3.4 0.904", "Zn 4.2 0.911", "Zn 4.6 0.907", "Zn 5.5 0.909", "Zn 5.9 0.902", "Zn 6.7 0.904", "Zn 7.2 0.903", "Zn 8.0 0.904", "Zn 8.4 0.904"]}, "bonds_and_charges": {"about": "An ion's neighbours are the counter-ions within 1.27 times the mean of its three shortest bonds.", "in_a_domain": {"Zn": {"ions_by_number_of_neighbours": {"4": 2}, "shortest_mean_longest_bond_Å": [2.406, 2.412, 2.43], "least_and_most_Bader_charge": [0.83, 0.83]}, "Se": {"least_and_most_Bader_charge": [-0.83, -0.83]}}, "within_2.9_Å_of_the_wall": {"Zn": {"ions_by_number_of_neighbours": {"4": 8}, "shortest_mean_longest_bond_Å": [2.373, 2.406, 2.446], "least_and_most_Bader_charge": [0.83, 0.84]}, "Se": {"least_and_most_Bader_charge": [-0.84, -0.82]}}, "the_same_at_the_top_of_the_step": {"Zn": {"ions_by_number_of_neighbours": {"3": 1, "4": 8}, "shortest_mean_longest_bond_Å": [2.347, 2.401, 2.48], "least_and_most_Bader_charge": [0.83, 0.84]}, "Se": {"least_and_most_Bader_charge": [-0.89, -0.82]}}}, "step": {"wall's_area_in_the_cell_Å2": 68.1, "images'_energies_meV": [0, 81, 313, 416, 271, 416, 313, 81, 0], "share_of_the_step's_dipole_by_formal_charges": [0.0, 0.04, 0.17, 0.3, 0.5, 0.7, 0.83, 0.96, 1.0], "furthest_move": "Zn, by 1.26 Å", "order": "The cell's 2 moving rows go one after another."}}, "in_r²SCAN": {"lattice_Å": {"a": 3.88, "c": 6.691}, "tensile_stress_GPa": {"a": -4.4, "c": 0.0}, "change_of_polarisation_as_the_wall_passes_by_Berry_phases_µC_per_cm2": 124.2}, "in_PBEsol": {"lattice_Å": {"a": 3.857, "c": 6.658}, "tensile_stress_GPa": {"a": -4.3, "c": 0.0}, "change_of_polarisation_as_the_wall_passes_by_Berry_phases_µC_per_cm2": 125.8}, "band_edges": {"about": "On the k-mesh, with the potentials lined up in the middles of the domains.", "r²SCAN+rVV10": {"gap_of_a_single_domain_eV": 1.891, "gap_of_the_cell_with_walls_eV": 1.952, "shifts_of_its_valence_and_conduction_edges_eV": [0.0, 0.06]}, "HSE06": {"gap_of_a_single_domain_eV": 2.361, "gap_of_the_cell_with_walls_eV": 2.426, "shifts_of_its_valence_and_conduction_edges_eV": [-0.01, 0.06]}}, "structure_in_r²SCAN+rVV10": {"about": "The atoms within 5.5 Å of the plane where the domains were joined, in Å.", "cell": [[6.669, 0.0, 0.0], [0.0, 10.217, 0.0], [0.0, 3.633, 34.313]], "atoms": ["Zn -0.550 6.588 -4.682", "Se 3.689 6.565 -4.683", "Zn 2.781 8.751 -4.260", "Se 0.353 8.771 -4.233", "Zn -0.547 2.951 -3.412", "Se 3.702 2.926 -3.441", "Zn 2.786 5.095 -3.000", "Se 0.367 5.127 -3.001", "Zn -0.545 9.510 -2.115", "Se 3.707 9.471 -2.156", "Zn 2.773 1.423 -1.844", "Se 0.330 1.479 -1.744", "Zn -0.550 5.914 -0.943", "Se 3.675 5.830 -0.904", "Zn 2.775 7.994 -0.527", "Se 0.337 8.057 -0.440", "Zn 0.700 2.222 0.533", "Se 3.138 2.160 0.445", "Zn 4.026 4.303 0.943", "Se -0.200 4.387 0.904", "Zn 0.702 8.794 1.848", "Se 3.145 8.737 1.750", "Zn 4.020 0.706 2.120", "Se -0.232 0.745 2.161", "Zn 0.689 5.122 2.999", "Se 3.109 5.091 3.001", "Zn 4.022 7.266 3.418", "Se -0.227 7.290 3.446", "Zn 0.694 1.464 4.267", "Se 3.123 1.445 4.238", "Zn 4.025 3.629 4.681", "Se -0.214 3.652 4.681"]}, "run_times": ["r²SCAN+rVV10 relaxation of the unit cell in our DFT code, with starts or steps proposed by the learned potential PET-MAD, and its Berry phases, 2 runs (4 atoms): 87 to 104 s each on 8 vCPUs (Intel Xeon).", "r²SCAN+rVV10 relaxations and elastic bands of a clean wall in our DFT code, with starts or steps proposed by the learned potential PET-MAD (108 atoms): 2,592 s on 16 vCPUs (Intel Xeon).", "r²SCAN+rVV10 single points in our DFT code, with a search for lower electronic states (108 atoms): 111 s on 16 vCPUs (AMD EPYC).", "LDA relaxation of the unit cell in our DFT code, with starts or steps proposed by the learned potential PET-MAD, and its Berry phases, 2 runs (4 atoms): 61 to 85 s each on 8 vCPUs (AMD EPYC, Intel Xeon).", "LDA single points in our DFT code, with a search for lower electronic states (108 atoms): 195 s on 16 vCPUs (Intel Xeon).", "HSE06 relaxation of the unit cell in our DFT code, with starts or steps proposed by the learned potential PET-MAD, 2 runs (4 atoms): 22 to 32 s each on 8 vCPUs (AMD EPYC).", "HSE06 single points in our DFT code, with a search for lower electronic states (108 atoms): 3,494 s on 16 vCPUs (Intel Xeon).", "r²SCAN relaxation of the unit cell in our DFT code, with starts or steps proposed by the learned potential PET-MAD, and its Berry phases, 2 runs (4 atoms): 35 to 39 s each on 8 vCPUs (AMD EPYC).", "r²SCAN relaxations and elastic bands of a clean wall in our DFT code, with starts or steps proposed by the learned potential PET-MAD (108 atoms): 2,169 s on 16 vCPUs (AMD EPYC).", "r²SCAN single points in our DFT code, with a search for lower electronic states (108 atoms): 111 s on 16 vCPUs (AMD EPYC).", "PBEsol relaxation of the unit cell in our DFT code, with starts or steps proposed by the learned potential PET-MAD, and its Berry phases, 2 runs (4 atoms): 28 to 63 s each on 8 vCPUs (AMD EPYC, Intel Xeon).", "PBEsol relaxations and elastic bands of a clean wall in our DFT code, with starts or steps proposed by the learned potential PET-MAD (108 atoms): 1,584 s on 16 vCPUs (AMD EPYC).", "PBEsol single points in our DFT code, with a search for lower electronic states (108 atoms): 312 s on 16 vCPUs (Intel Xeon)."]}